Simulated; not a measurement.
{"formula": "Ba4Ti3O10", "space_group": "Fmm2", "property": "Raman spectrum", "method": {"name": "harmonic modes at Γ, from force constants, Born charges and Raman tensors by perturbation theory in r²SCAN, with Placzek's formula for a powder's areas at 532 nm and 300 K, off resonance", "program": "The DFT code, with our own scripts for the modes, their symmetries and their areas", "known_error": "In our tests on 40 insulators, half of 110 measured Raman lines were met within 1.4%, and nine in ten within 7%; the line of largest area was the one that is measured strongest in 8 of 10 crystals (whose spectra we took from memory), and no efficiency was set against a measured one."}, "notes": ["Strongest means of largest area. Widths aren't calculated, and a narrow line may stand taller.", "Only a few kinds of bond are examined in naming a mode's motion, so it may also stretch others.", "The remaining notes are on the crystal's structure and ground state.", "The gap in r²SCAN is typically 20 to 30% too narrow, by our tests."], "caution": "Some of these results are doubtful; see the notes after them.", "values": {"lines_allowed_by_symmetry": 48, "strongest_line_cm-1": 293, "strongest_line_percent_of_area": 20, "strongest_line_efficiency_1e-9_per_cm_per_sr": 830, "total_efficiency_1e-9_per_cm_per_sr": 4100, "lines": [{"frequency_cm-1": 64, "symmetry": "B2", "area_percent_of_strongest": "<1", "kinetic_energy_and_motion": "Ba 74%"}, {"frequency_cm-1": 65, "symmetry": "A2", "area_percent_of_strongest": "<1", "kinetic_energy_and_motion": "Ba 74%"}, {"frequency_cm-1": 82, "symmetry": "B1", "area_percent_of_strongest": "<1", "kinetic_energy_and_motion": "Ba 90%"}, {"frequency_cm-1": 83, "symmetry": "A1", "area_percent_of_strongest": "<1", "kinetic_energy_and_motion": "Ba 90%"}, {"frequency_cm-1": 104, "symmetry": "A2", "area_percent_of_strongest": "<1", "kinetic_energy_and_motion": "Ba 100%"}, {"frequency_cm-1": 104, "symmetry": "B2", "area_percent_of_strongest": "<1", "kinetic_energy_and_motion": "Ba 100%"}, {"frequency_cm-1": 108, "symmetry": "A1", "area_percent_of_strongest": 8, "kinetic_energy_and_motion": "Ba 84%"}, {"frequency_cm-1": 116, "symmetry": "B2", "area_percent_of_strongest": 9, "kinetic_energy_and_motion": "Ba 90%"}, {"frequency_cm-1": 149, "symmetry": "A1", "area_percent_of_strongest": 2, "kinetic_energy_and_motion": "Ba 97%"}, {"frequency_cm-1": 165, "symmetry": "B1", "area_percent_of_strongest": 2, "kinetic_energy_and_motion": "O 52%, Ba 34%"}, {"frequency_cm-1": 168, "symmetry": "A1", "area_percent_of_strongest": 3, "kinetic_energy_and_motion": "O 43%, Ba 35%, Ti 22%"}, {"frequency_cm-1": 169, "symmetry": "A2", "area_percent_of_strongest": 3, "kinetic_energy_and_motion": "O 52%, Ba 24%, Ti 24%"}, {"frequency_cm-1": 170, "symmetry": "B2", "area_percent_of_strongest": 2, "kinetic_energy_and_motion": "O 45%, Ti 29%, Ba 25%"}, {"frequency_cm-1": 179, "symmetry": "B2", "area_percent_of_strongest": 2, "kinetic_energy_and_motion": "O 39%, Ba 37%, Ti 24%"}, {"frequency_cm-1": 184, "symmetry": "B1", "area_percent_of_strongest": 1, "kinetic_energy_and_motion": "Ti 60%, O 30%"}, {"frequency_cm-1": 185, "symmetry": "A1", "area_percent_of_strongest": 2, "kinetic_energy_and_motion": "Ti 53%, O 36%"}, {"frequency_cm-1": 212, "symmetry": "A1", "area_percent_of_strongest": 8, "kinetic_energy_and_motion": "Ti 56%, O 30%"}, {"frequency_cm-1": 226, "symmetry": "A2", "area_percent_of_strongest": 2, "kinetic_energy_and_motion": "Ti 58%, O 40%; stretches Ti–O"}, {"frequency_cm-1": 226, "symmetry": "B1", "area_percent_of_strongest": 39, "kinetic_energy_and_motion": "Ti 56%, O 42%; stretches Ti–O"}, {"frequency_cm-1": 239, "symmetry": "B2", "area_percent_of_strongest": 29, "kinetic_energy_and_motion": "Ti 55%, O 44%"}, {"frequency_cm-1": 256, "symmetry": "A1", "area_percent_of_strongest": 42, "kinetic_energy_and_motion": "O 67%, Ti 32%"}, {"frequency_cm-1": 259, "symmetry": "B2", "area_percent_of_strongest": 14, "kinetic_energy_and_motion": "O 56%, Ti 44%; stretches Ti–O"}, {"frequency_cm-1": 267, "symmetry": "B1", "area_percent_of_strongest": 20, "kinetic_energy_and_motion": "O 69%, Ti 31%; stretches Ti–O"}, {"frequency_cm-1": 274, "symmetry": "B1", "area_percent_of_strongest": 2, "kinetic_energy_and_motion": "O 85%; stretches Ti–O"}, {"frequency_cm-1": 278, "symmetry": "A2", "area_percent_of_strongest": "<1", "kinetic_energy_and_motion": "O 97%"}, {"frequency_cm-1": 285, "symmetry": "B2", "area_percent_of_strongest": 33, "kinetic_energy_and_motion": "O 63%, Ti 35%; stretches Ti–O"}, {"frequency_cm-1": 293, "symmetry": "A1", "area_percent_of_strongest": 100, "kinetic_energy_and_motion": "O 74%, Ti 25%; stretches Ti–O"}, {"frequency_cm-1": 299, "symmetry": "B1", "area_percent_of_strongest": 2, "kinetic_energy_and_motion": "O 99%"}, {"frequency_cm-1": 302, "symmetry": "B2", "area_percent_of_strongest": 9, "kinetic_energy_and_motion": "O 65%, Ti 31%; stretches Ti–O"}, {"frequency_cm-1": 310, "symmetry": "A1", "area_percent_of_strongest": 25, "kinetic_energy_and_motion": "O 80%, Ti 20%"}, {"frequency_cm-1": 311, "symmetry": "A2", "area_percent_of_strongest": 3, "kinetic_energy_and_motion": "O 100%"}, {"frequency_cm-1": 316, "symmetry": "A1", "area_percent_of_strongest": 22, "kinetic_energy_and_motion": "O 76%, Ti 23%"}, {"frequency_cm-1": 317, "symmetry": "A2", "area_percent_of_strongest": 3, "kinetic_energy_and_motion": "O 100%"}, {"frequency_cm-1": 329, "symmetry": "B2", "area_percent_of_strongest": "<1", "kinetic_energy_and_motion": "O 98%"}, {"frequency_cm-1": 329, "symmetry": "B1", "area_percent_of_strongest": 2, "kinetic_energy_and_motion": "O 100%"}, {"frequency_cm-1": 343, "symmetry": "A2", "area_percent_of_strongest": "<1", "kinetic_energy_and_motion": "O 100%"}, {"frequency_cm-1": 451, "symmetry": "A1", "area_percent_of_strongest": 3, "kinetic_energy_and_motion": "O 95%"}, {"frequency_cm-1": 458, "symmetry": "B1", "area_percent_of_strongest": "<1", "kinetic_energy_and_motion": "O 100%; stretches Ti–O"}, {"frequency_cm-1": 462, "symmetry": "B2", "area_percent_of_strongest": "<1", "kinetic_energy_and_motion": "O 94%"}, {"frequency_cm-1": 469, "symmetry": "A2", "area_percent_of_strongest": "<1", "kinetic_energy_and_motion": "O 99%; stretches Ti–O"}, {"frequency_cm-1": 479, "symmetry": "B1", "area_percent_of_strongest": 7, "kinetic_energy_and_motion": "O 100%; stretches Ti–O"}, {"frequency_cm-1": 495, "symmetry": "B2", "area_percent_of_strongest": 3, "kinetic_energy_and_motion": "O 90%; stretches Ti–O"}, {"frequency_cm-1": 497, "symmetry": "A1", "area_percent_of_strongest": 9, "kinetic_energy_and_motion": "O 98%; stretches Ti–O"}, {"frequency_cm-1": 515, "symmetry": "B2", "area_percent_of_strongest": 5, "kinetic_energy_and_motion": "O 82%, Ti 18%; stretches Ti–O"}, {"frequency_cm-1": 525, "symmetry": "A1", "area_percent_of_strongest": 57, "kinetic_energy_and_motion": "O 98%; stretches Ti–O"}, {"frequency_cm-1": 595, "symmetry": "A1", "area_percent_of_strongest": 12, "kinetic_energy_and_motion": "O 79%, Ti 21%; stretches Ti–O"}, {"frequency_cm-1": 636, "symmetry": "B2", "area_percent_of_strongest": 2, "kinetic_energy_and_motion": "O 83%, Ti 15%; stretches Ti–O"}, {"frequency_cm-1": 652, "symmetry": "A1", "area_percent_of_strongest": 2, "kinetic_energy_and_motion": "O 89%; stretches Ti–O"}], "optical_modes_by_where_symmetry_allows_them": {"Raman": "9A2", "Raman and infrared": "15A1 + 10B1 + 14B2"}, "mean_electronic_permittivity": 4.99}, "structure": {"cell": {"a": 5.701, "b": 29.168, "c": 5.722}, "sites": [["Ba", "8c", 0, 0.0677, 0], ["Ba", "8c", 0, 0.2016, 0.0016], ["Ti", "4a", 0, 0, 0.4855], ["Ti", "8c", 0, 0.1374, 0.4879], ["O", "8c", 0, 0.068, 0.5158], ["O", "8c", 0, 0.2036, 0.5152], ["O", "8d", 0.244, 0, 0.2691], ["O", "16e", 0.2446, 0.1369, 0.2669]], "relaxed_in": "r²SCAN", "starting_structure": "a calculated one from the Materials Project"}, "ground_state": {"method": "r²SCAN", "program": "dft", "energy_above_hull_meV_per_atom": 3, "magnetic_order": "none"}, "notes_on_the_results": {"notes": ["In the vibration at 293 cm⁻¹, with the largest move of an atom taken as 0.1 Å, the first-order changes of length include −0.07 to +0.08 Å for Ti–O (1.86 to 2.18 Å long, and changing most at 2.16) and −0.07 to +0.07 Å for Ba–O (2.73 to 2.95 Å long, and changing most at 2.73).", "For the three strongest lines, the sites with at least 15% of the kinetic energy are: O4 (64%) and Ti2 (23%) in the A1 line at 293 cm⁻¹; O3 (60%) and O4 (27%) in the A1 line at 525 cm⁻¹; O2 (60%) and Ti2 (31%) in the A1 line at 256 cm⁻¹. An element's sites are numbered in the structure's order.", "With a least direct gap of only 2.98 eV in r²SCAN, the Raman strengths are rough, and in our test a gap of 1.2 eV gave ZnO the wrong strongest line. They grow fast as a gap narrows, so any error in the gap shows in them, and a laser of 2.33 eV that is near the real gap, or above it, gives other strengths, by resonance.", "Polar modes are given at their transverse frequencies, with only the Raman area that is scattered within about 15 cm⁻¹ of those. Their longitudinal and oblique waves scatter at other frequencies, up to 676 cm⁻¹, and are left out of the lines, the total and the shares.", "A separate calculation of its harmonic spectrum, by frozen waves, found no imaginary mode at its own wavevectors."]}, "run_times": {"this_property": ["r²SCAN DFPT Γ-point phonons, permittivity and Born charges with their ground state (17 atoms, 60 k-points, further k-points of its own for the field's response): 45 s on 16 vCPUs (AMD EPYC).", "r²SCAN DFPT Raman tensors and χ⁽²⁾ with their ground state (17 atoms, 49 k-points, further k-points of its own for the field's response): 61 s on 16 vCPUs (AMD EPYC).", "Together these used 28 vCPU-minutes."]}}